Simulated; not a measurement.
{"material": "amorphous SiO₂/largely crystalline HfO₂ with an oxide layer of Te, at 10.9×10¹⁴ cations/cm²", "family": "thinner and thicker dipole layers between amorphous silica and largely crystalline hafnia", "design": {"dopant": "Te", "codopant": null, "share": 50, "cations": 12}, "added_cations_1e14_per_cm2": {"Te": 10.88}, "method": "Learned potentials made this structure. NEP89 quenched the two films, and PET-MAD relaxed them, and then, with every mass set to 25 u, melted the middle of the stack at 5000 K, held it at 3200 K for 4.5 ps, cooled it to 1400 K in 9 ps and then to 100 K, and relaxed it. r²SCAN at 500 eV (PAW, Γ point, dipole correction) then relaxed it for up to 12 steps, towards 0.12 eV/Å. Atoms tagged 0 stayed where the potentials put them, and those tagged 2 moved as one body. The undoped stacks' and crystalline oxides' values were calculated beforehand in the DFT code, with the same PAW files. A threshold shift is the vacuum step of a blank, which is the same stack with a layer of HfO₂, less this stack's. The blank's layer has as many cations as this one. What HSE06 adds to the blank is taken from a blank with eight. No cell was tested for whether bonds still join the silica to the hafnia.", "check_against_measurements": "At this dose the method failed its check. With La, Al and Y, mean shifts from the blank were 0.37 V off, where predicting no shift gives 0.29, though the three came out in the measured order. From the stack with no layer, which wasn't the check's zero, they were 0.20 V off. The measured values were interpolated or scaled from other doses, and the other elements and quantities are unchecked at this one. No measured shift was compared for Te.", "limits": "There is no silicon channel, gate metal or fixed charge, and the layer was put at the interface by hand. The potentials have no explicit long-range electrostatics. PET-MAD's energies favour large dipoles more than r²SCAN's do, so it probably exaggerates differences between layers. The slab's free faces can set its gap. The melt's height is fixed by an assumed volume for each oxide, which the added thickness mostly repeats.", "note": "This is one small glass. Its step scatters from glass to glass by 0.6 to 1.2 V, depending on the layer, so only the mean of many is a prediction. A state's shares are as the DFT code divides it among the atoms, and another division would give other shares.", "zero_of_the_shifts": "The blank only adds HfO₂ to HfO₂, which should shift nothing, yet its vacuum step lies 0.41 ± 0.05 V from that of the stack with no layer, for an unknown cause. So the zero of these shifts is unsure by about that much, and those from the blank were mostly more negative than the measured ones.", "threshold_shift_of_all_cells_V": {"mean": -0.941, "standard_error": 0.08, "cells": 128, "mean_from_the_stack_with_no_layer": -0.531}, "r2SCAN": {"vacuum_step_hafnia_less_silica_eV": 0.476, "slab_gap_eV": 2.414, "highest_filled_state_shares": {"Si": 0.0, "O": 0.95, "Hf": 0.05, "Te": 0.0}, "lowest_empty_state_shares": {"Si": 0.02, "O": 0.45, "Hf": 0.01, "Te": 0.52}, "threshold_shift_V": -1.791, "largest_force_left_eV_per_angstrom": 0.077, "dopants": {"Te": {"effective_coordination_number": 3.3, "oxygen_bond_angstrom": 1.923, "share_of_its_oxygens_on_Si": 0.23, "share_of_its_oxygens_on_Hf": 0.51}}, "Si_O_Si_bridges": 44, "oxygens_on_one_Si": 8, "O_O_bonds": 0}, "structure_from_the_learned_potentials": {"cell_angstrom": [10.5, 10.5, 32.0], "elements": "Si Si Si Si O Si O O O O O O O O Si O Si O O O O Si Si O Si O Si Si O Si O Si O O Si O O Si Si O Si O O O Si O Si O O O O O O O O Si O O O Si O O O O O O Si O O O Si O O O O Hf Hf Hf O O Hf O Hf O Hf O O Hf O O Hf Hf O O Hf Hf O O Hf Hf O O O O Hf O O Hf O Hf O O Hf O O O O O O O Hf O O O O Hf Hf O O O O O Hf Hf O O O O O O O O Hf Hf O O Te O O O O O O O Te Te O O O Te O Te Te O O Te O Te O O O Te O O Te O O Te Te O", "tags": "101101010100101010011001100100000010100100011100110111110010110101011110122222222111122111122121111111221112212121212212111211212211122212122222111111111111111111111111111111111111", "positions_angstrom": [[5.955, 7.944, 12.701], [0.029, 0.477, 6.335], [4.242, 1.16, 11.098], [1.457, 0.868, 9.918], [0.359, 4.674, 5.696], [9.242, 1.76, 10.506], [9.82, 3.483, 7.718], [8.803, 0.222, 10.033], [0.684, 6.24, 7.906], [8.972, 10.452, 16.722], [0.181, 1.954, 5.684], [3.672, 9.9, 7.987], [8.763, 5.781, 12.072], [10.15, 7.222, 5.707], [4.361, 3.88, 9.604], [7.643, 7.976, 5.785], [10.228, 6.302, 9.254], [6.54, 6.491, 7.583], [8.519, 3.264, 5.415], [4.821, 10.366, 10.282], [2.526, 9.494, 21.577], [5.299, 6.483, 8.595], [2.772, 0.63, 7.386], [4.749, 1.274, 12.614], [8.799, 7.388, 11.64], [7.267, 3.893, 7.637], [9.726, 9.904, 8.856], [1.83, 4.826, 11.06], [4.418, 3.445, 8.086], [9.18, 8.419, 6.212], [9.658, 9.838, 5.536], [4.358, 3.107, 6.516], [4.987, 6.878, 5.504], [2.139, 1.494, 8.614], [0.197, 2.742, 12.858], [1.559, 10.446, 6.544], [4.459, 7.974, 12.099], [0.732, 6.16, 6.276], [6.57, 6.749, 5.995], [5.258, 8.001, 9.179], [3.713, 6.039, 6.167], [9.44, 8.628, 7.83], [3.912, 6.239, 7.771], [4.821, 2.562, 10.44], [4.16, 9.179, 9.378], [2.73, 6.064, 11.646], [8.556, 4.02, 8.592], [9.779, 0.637, 7.78], [6.136, 9.341, 13.511], [10.084, 3.656, 14.069], [2.232, 6.563, 5.774], [0.312, 1.948, 10.203], [5.279, 5.266, 9.72], [9.621, 8.225, 12.774], [8.386, 2.978, 9.841], [0.535, 7.766, 13.516], [7.074, 5.351, 5.344], [8.817, 5.601, 8.915], [9.332, 2.128, 12.115], [9.993, 3.36, 6.107], [0.563, 5.448, 10.318], [2.608, 0.908, 11.062], [3.708, 4.437, 5.819], [0.717, 9.93, 9.577], [3.584, 1.677, 6.427], [1.257, 3.72, 12.098], [7.146, 3.866, 6.013], [2.827, 4.122, 10.023], [2.915, 8.414, 10.147], [9.622, 7.56, 10.21], [2.942, 7.686, 11.602], [5.812, 2.971, 5.782], [2.064, 1.083, 20.314], [0.83, 6.7, 26.603], [7.833, 6.7, 26.596], [4.333, 0.081, 25.125], [6.082, 2.746, 26.226], [7.832, 0.083, 25.127], [6.082, 4.216, 24.833], [9.585, 6.744, 24.64], [9.582, 2.745, 26.232], [3.867, 2.67, 22.384], [0.367, 2.292, 20.063], [5.791, 6.781, 17.948], [1.686, 9.661, 19.599], [6.084, 6.744, 24.64], [9.583, 4.216, 24.842], [7.592, 4.34, 21.326], [6.326, 9.202, 18.68], [3.431, 9.25, 18.774], [5.784, 1.83, 22.408], [7.833, 5.331, 25.123], [7.828, 3.893, 26.653], [0.994, 5.24, 22.977], [0.833, 5.333, 25.128], [7.371, 7.377, 19.269], [4.184, 5.509, 23.033], [6.221, 8.195, 15.935], [2.952, 7.932, 22.746], [2.816, 4.378, 22.213], [5.929, 6.546, 13.593], [0.944, 8.637, 17.847], [2.579, 1.496, 24.643], [2.581, 9.469, 24.842], [9.419, 1.981, 22.664], [4.816, 8.159, 22.486], [0.222, 8.54, 20.559], [0.83, 0.083, 25.129], [6.084, 1.493, 24.643], [2.511, 0.992, 22.339], [2.579, 6.747, 24.645], [0.62, 0.274, 23.032], [4.332, 5.332, 25.124], [8.199, 8.113, 22.59], [4.334, 6.698, 26.598], [6.179, 0.397, 20.966], [9.582, 9.468, 24.837], [4.333, 3.891, 26.651], [4.351, 0.356, 23.057], [6.083, 9.465, 24.836], [6.512, 7.164, 22.647], [8.205, 0.278, 23.0], [2.23, 6.651, 21.33], [0.832, 1.45, 26.603], [7.467, 4.471, 17.245], [9.585, 9.451, 22.157], [2.582, 2.745, 26.229], [2.669, 2.993, 15.282], [7.831, 9.142, 26.653], [0.829, 9.143, 26.654], [5.053, 10.357, 16.227], [1.187, 2.683, 22.029], [4.66, 8.672, 17.4], [2.581, 7.995, 26.23], [4.333, 9.14, 26.652], [0.833, 3.893, 26.656], [7.606, 5.431, 22.991], [7.833, 1.45, 26.602], [0.61, 8.039, 22.975], [4.332, 1.449, 26.598], [2.582, 4.218, 24.84], [9.582, 1.496, 24.646], [6.083, 7.994, 26.226], [9.581, 7.994, 26.226], [0.436, 6.142, 13.628], [6.555, 6.373, 20.776], [6.664, 10.07, 15.242], [4.856, 3.82, 13.252], [6.095, 3.2, 20.905], [7.464, 4.084, 13.831], [1.463, 0.452, 16.055], [2.42, 6.194, 18.228], [0.455, 0.74, 18.562], [0.956, 1.482, 13.515], [9.195, 4.614, 18.034], [9.046, 5.245, 13.918], [9.609, 0.82, 20.946], [9.442, 3.464, 21.17], [8.224, 9.066, 20.23], [6.393, 2.575, 13.016], [0.694, 8.417, 14.981], [1.428, 7.39, 16.596], [6.9, 6.296, 16.376], [1.793, 8.265, 12.578], [5.045, 5.197, 15.864], [4.398, 5.425, 14.155], [9.228, 2.818, 18.618], [2.542, 1.285, 14.68], [1.221, 3.738, 18.86], [7.609, 2.793, 22.83], [3.391, 4.475, 20.312], [10.289, 1.208, 16.832], [6.511, 1.587, 14.603], [7.222, 7.838, 11.658], [0.339, 6.654, 21.708], [8.36, 7.037, 17.518], [8.528, 5.472, 19.616], [2.966, 4.438, 18.505], [7.358, 0.127, 19.562], [3.223, 7.887, 16.175]]}, "structure_after_r2SCAN": {"cell_angstrom": [10.5, 10.5, 32.0], "elements": "Si Si Si Si O Si O O O O O O O O Si O Si O O O O Si Si O Si O Si Si O Si O Si O O Si O O Si Si O Si O O O Si O Si O O O O O O O O Si O O O Si O O O O O O Si O O O Si O O O O Hf Hf Hf O O Hf O Hf O Hf O O Hf O O Hf Hf O O Hf Hf O O Hf Hf O O O O Hf O O Hf O Hf O O Hf O O O O O O O Hf O O O O Hf Hf O O O O O Hf Hf O O O O O O O O Hf Hf O O Te O O O O O O O Te Te O O O Te O Te Te O O Te O Te O O O Te O O Te O O Te Te O", "tags": "101101010100101010011001100100000010100100011100110111110010110101011110122222222111122111122121111111221112212121212212111211212211122212122222111111111111111111111111111111111111", "positions_angstrom": [[5.983, 7.952, 12.794], [0.029, 0.477, 6.335], [4.273, 1.171, 11.103], [1.474, 0.858, 9.925], [0.359, 4.674, 5.696], [9.267, 1.762, 10.524], [9.82, 3.483, 7.718], [8.818, 0.223, 10.037], [0.684, 6.24, 7.906], [9.166, 10.558, 16.844], [0.181, 1.954, 5.684], [3.672, 9.9, 7.987], [8.846, 5.805, 12.132], [10.15, 7.222, 5.707], [4.365, 3.888, 9.604], [7.643, 7.976, 5.785], [10.228, 6.307, 9.272], [6.54, 6.491, 7.583], [8.519, 3.264, 5.415], [4.854, 10.386, 10.265], [2.851, 9.641, 21.688], [5.299, 6.483, 8.595], [2.772, 0.63, 7.386], [4.795, 1.297, 12.606], [8.858, 7.41, 11.717], [7.267, 3.893, 7.637], [9.726, 9.904, 8.856], [1.852, 4.845, 11.065], [4.418, 3.445, 8.086], [9.18, 8.419, 6.212], [9.658, 9.838, 5.536], [4.358, 3.107, 6.516], [4.987, 6.878, 5.504], [2.139, 1.494, 8.614], [0.242, 2.758, 12.886], [1.559, 10.446, 6.544], [4.52, 7.967, 12.109], [0.732, 6.16, 6.276], [6.57, 6.749, 5.995], [5.269, 8.009, 9.16], [3.713, 6.039, 6.167], [9.44, 8.628, 7.83], [3.912, 6.239, 7.771], [4.827, 2.575, 10.43], [4.18, 9.192, 9.387], [2.758, 6.073, 11.647], [8.556, 4.02, 8.592], [9.779, 0.637, 7.78], [6.123, 9.351, 13.605], [10.127, 3.685, 14.078], [2.232, 6.563, 5.774], [0.331, 1.94, 10.199], [5.291, 5.266, 9.711], [9.704, 8.245, 12.834], [8.413, 2.98, 9.846], [0.624, 7.796, 13.596], [7.074, 5.351, 5.344], [8.817, 5.601, 8.915], [9.386, 2.125, 12.13], [9.993, 3.36, 6.107], [0.576, 5.455, 10.32], [2.637, 0.897, 11.052], [3.708, 4.437, 5.819], [0.724, 9.926, 9.563], [3.584, 1.677, 6.427], [1.28, 3.731, 12.088], [7.146, 3.866, 6.013], [2.832, 4.143, 10.009], [2.952, 8.432, 10.177], [9.621, 7.56, 10.239], [2.996, 7.692, 11.632], [5.812, 2.971, 5.782], [2.34, 1.215, 20.421], [1.169, 6.856, 26.749], [8.172, 6.856, 26.742], [4.672, 0.237, 25.272], [6.421, 2.902, 26.372], [8.171, 0.239, 25.273], [6.421, 4.372, 24.979], [9.924, 6.901, 24.786], [9.92, 2.901, 26.379], [4.176, 2.803, 22.503], [0.642, 2.418, 20.2], [5.986, 6.869, 18.063], [1.953, 9.795, 19.744], [6.423, 6.9, 24.786], [9.922, 4.372, 24.988], [7.903, 4.471, 21.48], [6.543, 9.308, 18.788], [3.676, 9.349, 18.87], [6.11, 1.966, 22.561], [8.172, 5.487, 25.269], [8.167, 4.049, 26.799], [1.302, 5.392, 23.12], [1.172, 5.489, 25.275], [7.618, 7.496, 19.386], [4.514, 5.622, 23.166], [6.498, 8.286, 16.029], [3.265, 8.111, 22.91], [3.129, 4.513, 22.382], [5.938, 6.581, 13.706], [1.204, 8.763, 17.942], [2.918, 1.653, 24.79], [2.92, 9.625, 24.988], [9.756, 2.149, 22.822], [5.127, 8.287, 22.679], [0.511, 8.703, 20.705], [1.169, 0.239, 25.275], [6.423, 1.649, 24.789], [2.834, 1.13, 22.463], [2.918, 6.903, 24.791], [0.959, 0.412, 23.179], [4.671, 5.488, 25.27], [8.529, 8.271, 22.721], [4.673, 6.854, 26.745], [6.498, 0.524, 21.098], [9.92, 9.624, 24.983], [4.672, 4.047, 26.798], [4.678, 0.499, 23.188], [6.422, 9.621, 24.982], [6.848, 7.326, 22.802], [8.54, 0.441, 23.143], [2.552, 6.813, 21.485], [1.171, 1.607, 26.75], [7.686, 4.558, 17.379], [9.919, 9.616, 22.336], [2.921, 2.901, 26.375], [2.761, 3.124, 15.245], [8.17, 9.298, 26.8], [1.168, 9.299, 26.8], [5.221, 10.412, 16.287], [1.482, 2.804, 22.16], [4.868, 8.751, 17.51], [2.92, 8.152, 26.376], [4.672, 9.296, 26.799], [1.172, 4.049, 26.802], [7.926, 5.592, 23.122], [8.172, 1.606, 26.749], [0.927, 8.181, 23.121], [4.67, 1.605, 26.744], [2.921, 4.374, 24.986], [9.921, 1.652, 24.792], [6.422, 8.15, 26.372], [9.92, 8.15, 26.372], [0.483, 6.176, 13.719], [6.848, 6.549, 20.913], [6.785, 10.1, 15.275], [4.937, 3.888, 13.288], [6.397, 3.342, 21.062], [7.532, 4.121, 13.858], [1.626, 0.589, 16.125], [2.571, 6.264, 18.335], [0.669, 0.84, 18.678], [1.035, 1.529, 13.562], [9.422, 4.705, 18.157], [9.103, 5.274, 13.975], [9.933, 0.962, 21.1], [9.768, 3.625, 21.299], [8.481, 9.171, 20.301], [6.434, 2.631, 13.056], [0.87, 8.469, 15.035], [1.623, 7.49, 16.712], [7.088, 6.341, 16.531], [1.854, 8.269, 12.608], [5.19, 5.148, 15.978], [4.47, 5.412, 14.329], [9.426, 2.94, 18.78], [2.636, 1.396, 14.714], [1.462, 3.766, 18.832], [7.938, 2.951, 22.968], [3.493, 4.564, 20.42], [10.469, 1.309, 16.98], [6.536, 1.66, 14.625], [7.282, 7.859, 11.777], [0.67, 6.792, 21.872], [8.554, 7.084, 17.584], [8.775, 5.588, 19.716], [3.176, 4.532, 18.607], [7.596, 0.219, 19.654], [3.431, 7.937, 16.286]]}, "run_times": ["melt and quench of 2 cells with the learned potential PET-MAD, 64 runs (180 atoms): 2,871 to 10,060 s each on 4 vCPUs (AMD EPYC, Intel Xeon).", "r²SCAN relaxation, 128 runs (180 atoms): 181 to 1,734 s each on 16 vCPUs (AMD EPYC, Intel Xeon).", "HSE06 single point, 4 runs (180 atoms): 1,315 to 2,470 s each on 16 vCPUs (Intel Xeon)."]}